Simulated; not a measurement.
{"formula": "InSn3Te4", "space_group": "P4/mmm", "property": "optical response and colour of a metal", "method": {"name": "r²SCAN+rVV10", "program": "dft", "known_error": "In our tests on 21 metals, its reflectance near 633 nm missed the measured one by 4 percentage points in the median, but by 19 to 28 in copper, TiN and AuAl₂, and in an earlier test by 38 in VN."}, "notes": ["The spectrum is that of independent particles, without local fields or spin–orbit coupling. The free electrons' damping isn't calculated, but taken as 0.1 eV. The transitions between bands are smeared by 0.1 eV, and their lifetimes, which would smooth peaks and dips, are left out.", "A reflectance is a flat surface's at normal incidence, and the colour is that of its mirror reflection in daylight. They and ε are means over polarisations. The film is free-standing and has that mean ε, and the sunlight is AM1.5G. The sphere is far smaller than the wavelength, and a value for a range is a mean over photon energy. The dip is the lowest clear local minimum from 390 to 750 nm, and its place is only rough.", "The lowest plasmon is taken as the first energy at which ε₁ rises through zero with an ε₂ under 2, or under 5 if that zero is sharp. The strongest peak of energy loss can lie far higher. Over 8 eV ε₁ often grazes zero, so the plasmon can be many eV wide, and another zero could have counted. Its energy hasn't been tested against measurement."], "structure": {"cell": {"a": 4.441, "c": 12.666}, "sites": [["In", "1a", 0, 0, 0], ["Sn", "1b", 0, 0, 0.5], ["Sn", "2h", 0.5, 0.5, 0.2505], ["Te", "1c", 0.5, 0.5, 0], ["Te", "1d", 0.5, 0.5, 0.5], ["Te", "2g", 0, 0, 0.2495]], "relaxed_in": "r²SCAN+rVV10", "starting_structure": "a calculated one from the Alexandria database"}, "values": {"unscreened_plasma_energy_of_free_electrons_eV": 2.65, "least_unscreened_plasma_energy_over_polarisations_eV": 1.95, "polarisation_of_plasmon_and_onset": "across c", "lowest_plasmon_eV": 14.54, "interband_onset_eV": 0.39, "reflectance_percent": {"450 nm": 67, "550 nm": 69, "633 nm": 70, "650 nm": 70}, "permittivity_at_633_nm": {"ε1": -11, "ε2": 48}, "dip_in_reflectance": {"wavelength_nm": 500, "reflectance_percent": 65}, "interband_ε2": {"0.5 eV": 11, "0.75 eV": 64, "1 eV": 40, "1.25 eV": 38, "1.5 eV": 46, "2 eV": 45, "3 eV": 16, "5 eV": 2.8}, "plasmonic_quality_−ε1/ε2_at_633_nm": 0.22, "colour_CIELAB": {"L*": 86, "a*": 3, "b*": 1, "C*": 3}, "sunlight_absorbed_by_an_opaque_piece_percent": 34, "daylight_through_a_10_nm_film_percent": 12, "width_of_hyperbolic_range_eV": 0.0, "absorption_of_a_small_sphere_in_water_um2_per_um3": {"400 to 700 nm": 9.3, "700 to 1350 nm": 2.5}, "mean_interband_ε2_from_800_to_2500_nm": 43}, "ground_state": {"method": "r²SCAN+rVV10", "program": "dft", "energy_above_hull_meV_per_atom": 20, "magnetic_order": "none"}, "notes_on_the_results": {"notes": ["The free electrons' plasma energy is 2.65 eV (2.9 across c and 1.9 along c). The plasmon is given for light polarised across c, where the crystal conducts best. That polarisation's ε₁ first rises through zero at 0.37 eV, but with an ε₂ of 17 that is too damped to count as a plasmon. The lowest zero that is sharp, or has little loss, is the plasmon at 14.54 eV. By axis, the lowest plasmons are: none under 8 eV (a zero at 0.37 eV is too damped) across c and 6.28 eV (a zero at 0.24 eV is too damped) along c.", "Up to 8 eV, the mean ε₂ of the transitions between bands has local peaks of 64 at 0.8 eV, 52 at 1.8 eV and 5.4 at 6.5 eV. For light polarised across c, the ε₂ of the transitions between bands first reaches 1 at 0.39 eV. A clear window, in which it stays under 1 just above the plasmon, is looked for only where the plasmon lies under 5 eV.", "Between 0.5 and 5 eV, a small sphere of it in water absorbs with its most prominent peak at 4.94 eV, where its cross-section for each volume is 181 μm² per μm³ and ε is −3.2 + 2.7i for the polarisation that absorbs most. The sphere's plasmon needs ε₁ near −3.5 and a small ε₂.", "From 1.75 eV to 1.92 eV, ε₁ is negative for one polarisation and positive for another, and that is the widest of several such stretches. But to count as hyperbolic it has to be larger in size than ε₂ in both, and no such range is 0.05 eV wide. Within that stretch it comes nearest at 1.85 eV, where ε is −8.6 + 47i across c and 12 + 61i along c."]}, "run_times": {"this_property": ["r²SCAN+rVV10 single point with independent-particle optics (8 atoms, 256 k-points, 128-point k-mesh for the optics, 128 bands, k·p interpolation between the k-points): 1.8 min on 4 vCPUs (AMD EPYC)."]}}